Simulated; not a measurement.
{"molecule": "BEt3", "what": "The cross section and rate for the ionisation of triethylborane by electrons, with its polarisability, in the gas", "formula": "C6H15B", "ligands": {"Et": "ethyl"}, "about": "Each species is calculated as one molecule in vacuum, in its lowest form found. Molecules are chosen to fill series, and some have never been made.", "series": ["The ions of MEt3, in the gas", "The ions of BEt2X, in the gas", "The ions of BX3, in the gas", "The ions of BH₃₋ₙEtₙ, in the gas", "The ions of BMe₃₋ₙEtₙ, in the gas", "The ions of BEtₙ, in the gas", "The ions of BEt₃₋ₙClₙ, in the gas"], "method": {"structure": "The lowest form found of the neutral, a singlet, from starts that the learned potential OrbMol-v2 proposed. It was relaxed in ωB97X-D3(BJ), in PySCF.", "cross_section": "The binary-encounter-Bethe (BEB) model of Kim and Rudd (Phys. Rev. A 50, 3954), a formula with no fitted constant, on the binding and kinetic energies of Hartree–Fock orbitals from PySCF 2.15.1. Those are in def2-TZVP. The level with the largest share (100%) of the orbital that ωB97X-D3(BJ)'s ion lacks is moved to ωB97M-V's vertical ionisation energy, as is any that lies above that, and the others keep Hartree–Fock's energies, which are often too deep. The rates depend strongly on those levels, so they're rougher than the peak. It's the total over all the ions that a collision gives, but leaves out excitation followed by autoionisation. Orbitals of like energies are listed together.", "on_G₀W₀'s_levels": "The same sum, on ωB97X-D3(BJ)'s orbitals in that basis, with their binding energies from PySCF's G₀W₀ (density-fitted, by analytic continuation), and with no level moved. Each estimates a band of the photoelectron spectrum, without spin–orbit coupling, though beyond about 20 eV a real band often breaks up into satellites. Levels that DFT puts deeper than 40 eV only keep DFT's energies, and are marked so. A level's make-up is Löwdin's, in the free atoms' orbitals.", "dipole_and_polarisability": "ωB97M-V without its VV10 term, in PySCF, with all electrons in x2c-TZVPPall and diffuse functions. The polarisability is the electronic part alone, from the dipole in small static fields."}, "checks_against_measurements": ["On 13 measured peak cross sections of main-group molecules (etchants, CO2 and halides of Si, Ga, Ge and Sn), BEB on Hartree–Fock's levels is off by a mean of 1.54 Å² (20.6%), and it misses the limits that were set beforehand (20% in values, 50% in their differences, and 85% of those with the right sign). Its mean signed error is -9.8%, and its largest is 3.71 Å². Its differences between related molecules are 38% off, and 10 of the 11 that are clearly not zero have the right sign. On those 13, BEB on G₀W₀'s levels is off by 22.7%, and misses the limits too. On 7 more (alcohols, oxides of nitrogen and C2H2), which are too few to judge, the two are off by 12.5% and 20.6%, or 16.1% and 19.5% with a rough value for SiMe4.", "The rates, and the cross sections away from the peak, aren't checked.", "On 240 measured photoelectron bands up to 20 eV, of 50 small closed-shell molecules with no metal (matched in order), G₀W₀ is off by a mean of 0.24 eV (1.6%) and at most 1.0 eV, which passes the limit of 3% that was set beforehand. On 58 measured first bands of closed shells, many with heavy atoms, G₀W₀ is off by a mean of 0.15 eV (1.3%) and at most 0.5 eV, which passes the limit of 3% that was set beforehand. Radicals' aren't checked.", "On 16 measured polarisabilities (of hydrides, halides, three metallocenes and OsO4), ωB97M-V is off by a mean of 0.31 Å³ (3.6%), which passes the limit of 6% that was set beforehand, as do its trends. It had no case like this one, so this counts as unchecked."], "vertical_ionisation_energy_eV": {"ωB97M-V": 10.03, "PBE0-D3(BJ)": 9.7, "r²SCAN-D4": 9.42, "B2GP-PLYP-D3(BJ)": 10.0, "CCSD(T)": 10.19}, "Hartree–Fock_orbitals_[binding_eV,kinetic_eV,electrons]": [[11.2, 34.3, 4, "moved to the ionisation energy"], [13.0, 27.4, 6], [13.6, 31.4, 6], [14.0, 30.7, 2], [15.8, 25.0, 8], [16.5, 22.1, 2], [16.8, 29.4, 2], [22.6, 33.3, 4], [23.2, 34.3, 2], [27.2, 34.8, 4], [28.1, 32.9, 2], [206.1, 296.6, 2], [304.8, 435.9, 12]], "BEB_cross_section_Å²": {"12 eV": 0.505, "15 eV": 2.01, "20 eV": 6.27, "30 eV": 12.6, "50 eV": 17.8, "70 eV": 18.9, "100 eV": 18.3, "200 eV": 14.4, "500 eV": 8.35, "1000 eV": 5.04}, "its_peak": {"eV": 74, "Å²": 18.9}, "BEB_rate_coefficient_for_Maxwellian_electrons_m³_per_s": {"kT = 2 eV": {"value": 3.3e-16, "with_the_methods'_highest_and_lowest_ionisation_energies": [3.1e-16, 4.4e-16]}, "kT = 3 eV": {"value": 3e-15, "with_the_methods'_highest_and_lowest_ionisation_energies": [2.9e-15, 3.6e-15]}, "kT = 5 eV": {"value": 2.2e-14, "with_the_methods'_highest_and_lowest_ionisation_energies": [2.1e-14, 2.4e-14]}, "kT = 10 eV": {"value": 1.2e-13, "with_the_methods'_highest_and_lowest_ionisation_energies": [1.2e-13, 1.3e-13]}}, "on_G₀W₀'s_levels": {"G₀W₀_levels_[binding_eV,kinetic_eV,electrons,make-up]": [[10.4, 35.0, 4, "62% C 2p"], [12.4, 28.0, 6, "51% C 2p, 46% H 1s"], [12.8, 31.8, 6, "70% C 2p, 25% H 1s"], [13.1, 32.1, 2, "65% C 2p, 27% H 1s"], [14.8, 25.5, 8, "66% C 2p, 27% H 1s"], [15.4, 29.9, 2, "66% C 2p"], [15.6, 22.3, 2, "63% C 2p, 28% H 1s"], [20.2, 34.0, 4, "37% C 2s, 35% H 1s"], [20.7, 35.3, 2, "37% C 2s, 31% H 1s"], [23.8, 35.6, 4, "58% C 2s, 26% H 1s"], [24.4, 33.5, 2, "59% C 2s, 27% H 1s"], [185.8, 296.1, 2, "99% B 1s", "DFT's"], [278.9, 435.5, 12, "99% C 1s", "DFT's"]], "BEB_cross_section_Å²": {"12 eV": 0.364, "15 eV": 2.35, "20 eV": 7.23, "30 eV": 14.2, "50 eV": 19.6, "70 eV": 20.6, "100 eV": 19.9, "200 eV": 15.5, "500 eV": 8.96, "1000 eV": 5.4}, "its_peak": {"eV": 71, "Å²": 20.6}, "BEB_rate_coefficient_for_Maxwellian_electrons_m³_per_s": {"kT = 2 eV": 3.5e-16, "kT = 3 eV": 3.4e-15, "kT = 5 eV": 2.5e-14, "kT = 10 eV": 1.4e-13}, "agreement": "Its first level, at 10.42 eV, is 4% above ωB97M-V's vertical ionisation energy. Its peak is 9% above that on Hartree–Fock's levels, and its rate at kT = 3 eV is 12% above theirs."}, "in_ωB97M-V": {"dipole_moment_D": 0.01, "mean_polarisability_Å³": 13.4}, "atoms_in_ωB97X-D3(BJ)_Å": "B 0.000 0.000 0.000; C -2.045 0.485 1.652; C -0.763 -0.294 1.351; H -2.487 0.197 2.619; H -1.859 1.571 1.687; H -2.812 0.315 0.878; H -0.030 -0.156 2.170; H -0.961 -1.384 1.380; C 0.205 1.342 -2.303; C -0.559 1.085 -1.002; H -0.276 2.119 -2.919; H 0.271 0.430 -2.920; H 1.238 1.672 -2.106; H -1.610 0.810 -1.223; H -0.666 2.027 -0.429; C 1.832 -1.836 0.645; C 1.327 -0.784 -0.344; H 1.091 -2.639 0.794; H 2.765 -2.313 0.302; H 2.034 -1.397 1.635; H 1.189 -1.235 -1.347; H 2.110 -0.020 -0.524", "run_times": ["ωB97X-D3(BJ) relaxations of a neutral species, with its vibrations, and its single points in four functionals and with spin–orbit coupling, and its ions at that structure, its Hartree–Fock orbitals and its dipole in small fields, in PySCF (22 atoms): 513 s on 8 vCPUs (AMD EPYC).", "ωB97X-D3(BJ) single points of a neutral and its cation, with the neutral's Hartree–Fock orbitals and G0W0 levels, in PySCF (22 atoms): 57 s on 8 vCPUs (AMD EPYC)."]}